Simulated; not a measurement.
{"film": "amorphous Zr₂Al₂O₇", "gas": "H₂O", "bond": "Al–O", "reaction": "Al–O + H₂O → Al–OH + H–O", "method": "Plane-wave PAW DFT in VASP 6.6.1, at Γ, in fixed periodic cells with one molecule and no spin. The learned potential PET-MAD, with D3(BJ), proposed paths from each bond's roomiest sides, chose the bonds that DFT repeats, and chose the optimiser's steps. r²SCAN+rVV10 converged every minimum and saddle on its own forces at 400 eV, and relaxed down both sides of each saddle. Vibrations, and the energies that an outcome or a doubt quotes, are also at those settings. The other energies are single points at those structures, at 600 eV and with harder PAW datasets for most non-metals, in r²SCAN+rVV10, r²SCAN, rev-vdW-DF2 and PBE0-D3(BJ), of which the last three may prefer other structures. The top and the products were also tried as a triplet and with opposed spins, in r²SCAN+rVV10.", "cells": "The film is modelled by 6 periodic cells, with no surface, which were chosen from 8 for a low energy and a wide gap. First the learned potential PET-MAD-S 1.6 quenched them from the melt at a median of about 60 K/ps, with springs to keep hot anions from pairing. r²SCAN, in an earlier build of our DFT code, then aged each by keeping whichever of over 100 local disturbances lowered it, and r²SCAN+rVV10 relaxed it to zero stress. This record uses 3 of them, with their atoms relaxed again in VASP.", "atoms_in_a_cell": {"Al": 20, "O": 70, "Zr": 20}, "check_against_measurements": "These reactions missed our check against the literature, which is thin, and covers only H₂O and H₂ at Si–O, Ge–O, Si–Si and Si–N. With zero-point energies, r²SCAN+rVV10's lowest energies of reaction were 0.5 to 1.6 eV under four measured enthalpies, in silica, a sodium silicate and amorphous silicon, with one sign right. That mean error of 1.1 eV, or 530% of their size, misses both our first mark of 35% and the looser 0.3 eV that replaced it. Looking afterwards, we found each measured value between our lowest and typical ones, so these quickly made cells' most strained bonds are probably weaker than those that such measurements see. Only two of three measured orders were right, as H₂ came out harder to free from silicon than from its nitride. Two barriers met their mark of 25% on average, which says little: H₂'s release from silicon was 36% too high, and SiO₂'s typical barrier for H₂O matched a value that a model only extrapolates from the growth of cracks.", "known_errors": "In 14 such reactions of small molecules, all four functionals put the top too low against CCSD(T), by 0.16 to 0.23 eV on average (12 to 18%). So their agreement doesn't bound the error, and a rate may be 10³ to 10⁴ times too high at 25 °C, though tunnelling would raise the true one. Their energies of reaction were 0.03 to 0.05 eV off (4 to 8%). At 26 bonds in films, none of them a sulphide or selenide, our second DFT code agreed in r²SCAN+rVV10 to about 0.01 eV (1 to 2%). So did a 2×2×2 mesh, but for In₂O₃ and silicon's Si–Si, where it was 0.05 to 0.08 eV higher (3 to 13%). The search can miss the molecule's lowest pose near a bond, which leaves a barrier too low. The rest is by the learned potential. In a cell twice as wide, tops moved by 0.05 eV on average (3%) and products by 0.08 eV (13%), mostly down. The choice of random bonds leaves a typical value unsure by about 0.2 eV (11% of a top, and 27% of an energy of reaction), and a lowest value depends on these cells' few most strained bonds. The search is less sure in a film with a metal. In three of six such cases, twice the effort found a top or products 0.3 to 0.4 eV lower (about half the lowest values' mean size). It moved medians by up to 0.4 eV (45% of their mean size) for H₂O, and by up to 1.9 eV (160%) for HBr in Al₂O₃, so a large molecule's typical values in a dense film mean little.", "definitions": "The molecule H–Y splits across one of the film's bonds M–X, to give M–Y and X–H. Here M is Al, X is O, and Y is the molecule's O. At a metal, Y usually ends among several cations, of which M is only one and needn't be the nearest, so a film's different bonds can give much the same products. Energies over the free gas include the strain of making room in a cell of fixed volume, which a surface would spare, and which can outweigh the bonds' own energies in a dense film or for a large molecule. The molecule reacts alone, inside the film. A second molecule, a surface, a charge or a radical can lower the barrier greatly. Other reactions, as where H goes to an atom that isn't bonded to M, weren't searched, and may be easier or end lower. These products too may lie lower once they have moved further apart. The top is the path's highest saddle, and the barrier counts from the lowest minimum found before it, which is usually the intact molecule near the bond or bound to M. Its way through the film to that minimum isn't included, and may be the slower step. The potential also proposed other forms of the molecule and of the products near the path's two ends, and the ways between those and the path weren't followed. The energy of reaction is that of the products' lowest form found. Where the film relaxed lower once the gas was taken away, energies count from that. Rates are for one bond, by harmonic transition-state theory, with no tunnelling or back reaction. Only the molecule, M, X and X's own H vibrate, none more softly than 60 cm⁻¹. A prefactor goes with the barrier as given, and so holds the zero-point term. The rate at 1 bar is the rate once there times the chance that a molecule is there, in equilibrium with an ideal gas, and free energies have each gas at 1 bar. The film needn't last at these temperatures.", "search": "The cells have 289 such bonds. The potential searched 24 at random, and 24 more whose tops or products were their cell's lowest in a quicker look at the rest. At the random ones it found a saddle at 11, products that didn't last at 5, other bonds reacting too or instead at 5, no path at 1, the molecule splitting at another bond first at 1 and the molecule falling apart once it was put there at 1. Those counts aren't DFT's.", "summary_eV": {"the lowest top over the free gas": {"note": "Of the 6 bonds studied, the molecule falls apart with no barrier once it's put there at 2. The lowest start with no barrier lies about 0.1 eV over the free gas, in r²SCAN+rVV10."}, "the barrier at the bond with the lowest top": {"note": "Of the 6 bonds studied, the molecule falls apart with no barrier once it's put there at 2."}, "the lowest energy of reaction": {"r²SCAN+rVV10": -0.86, "r²SCAN": -0.6, "rev-vdW-DF2": -0.53, "PBE0-D3(BJ)": -0.94, "note": "M and X stay bonded."}, "a typical top over the free gas": {"r²SCAN+rVV10": 1.27, "r²SCAN": 1.55, "rev-vdW-DF2": 1.49, "PBE0-D3(BJ)": 1.29, "note": "It's over 3 bonds. The potential found a path of this reaction's own at only 12 of 24 random bonds. M and X stay bonded at 2 of them. A doubt at one of them: The path's own end is only 0.16 eV under its top, so the way on to the products' lowest form may pass higher. A doubt at one of them: The path's own end is only 0.19 eV under its top, so the way on to the products' lowest form may pass higher."}, "a typical barrier": {"note": "None is given at a metal, where it would mostly measure dragging a bound molecule from another cation to a crowded bond."}, "a typical energy of reaction": {"r²SCAN+rVV10": 0.62, "r²SCAN": 0.9, "rev-vdW-DF2": 0.87, "PBE0-D3(BJ)": 0.62, "note": "It's over 3 bonds. The potential found a path of this reaction's own at only 12 of 24 random bonds. M and X stay bonded at 2 of them."}}, "methods_agree_on": {"the sign of the lowest energy of reaction": true, "the sign of a typical energy of reaction": true, "the order of the bonds' tops": false, "the order of their energies of reaction": false}, "bonds": [{"cell": 1, "atoms_M_and_X": [11, 60], "chosen_for": "being typical", "outcome": "The path has one saddle. The molecule rests on another atom than M, and the barrier includes its move from there, where it may split more easily. With the final settings and zero-point energies next to no barrier is left, so it has no rate. The products' lowest form is 0.36 eV under the path's own end. M and X stay bonded in the products.", "over_the_free_gas_and_the_bare_film_eV": {"before the top": {"r²SCAN+rVV10": 1.09, "r²SCAN": 1.34, "rev-vdW-DF2": 1.42, "PBE0-D3(BJ)": 0.99}, "top": {"r²SCAN+rVV10": 1.18, "r²SCAN": 1.44, "rev-vdW-DF2": 1.47, "PBE0-D3(BJ)": 1.1}, "products": {"r²SCAN+rVV10": 0.63, "r²SCAN": 0.89, "rev-vdW-DF2": 0.94, "PBE0-D3(BJ)": 0.54}}, "barrier_eV": {"r²SCAN+rVV10": 0.09, "r²SCAN": 0.1, "rev-vdW-DF2": 0.05, "PBE0-D3(BJ)": 0.12}, "r²SCAN+rVV10": {"zero-point_energies_to_add_eV": {"before the top": 0.1, "top": 0.0, "products": 0.13}, "top's_imaginary_wavenumber_with_the_rest_of_the_film_held_per_cm": 603, "bare_film": {"M's_neighbours_Å": "O 1.82, O 1.82, O 1.83, O 1.85, O 1.92", "X's_neighbours_Å": "Al 1.82, Zr 2.04, Zr 2.13", "angles_at_X_from_M_degrees": [108, 136], "distances_Å": {"M–X": 1.82}, "Bader_charges": {"M": 2.51, "X": -1.4}, "gap_at_Γ_eV": {"r²SCAN+rVV10": 4.29, "PBE0-D3(BJ)": 6.2}}, "before the top": {"distances_Å": {"M–X": 1.88, "M–Y": 2.58, "Y–H": 1.01, "X–H": 1.59}, "Bader_charges": {"M": 2.5, "X": -1.42, "Y": -1.41, "H": 0.65}, "Y's_neighbours_Å": "H 1.01, H 1.16, Al 1.92, Zr 2.20", "other_bonds_changed": {"made": {"Al–O(Y)": 1, "Zr–O(Y)": 1}, "parted": {"Al–O": 1}}, "gap_at_Γ_eV": {"r²SCAN+rVV10": 4.34, "PBE0-D3(BJ)": 6.26}}, "top": {"distances_Å": {"M–X": 1.93, "M–Y": 2.5, "Y–H": 1.2, "X–H": 1.23}, "Bader_charges": {"M": 2.5, "X": -1.42, "Y": -1.42, "H": 0.62}, "other_bonds_changed": {"made": {"Al–O(Y)": 1, "Zr–O(Y)": 1}, "parted": {"Al–O": 1}}, "gap_at_Γ_eV": {"r²SCAN+rVV10": 4.35, "PBE0-D3(BJ)": 6.27}}, "products": {"distances_Å": {"M–X": 1.98, "M–Y": 2.06, "Y–H": 3.52, "X–H": 0.98}, "Bader_charges": {"M": 2.52, "X": -1.4, "Y": -1.48, "H": 0.64}, "Y's_neighbours_Å": "H 0.99, Al 1.87, Al 2.06, Zr 2.21", "other_bonds_changed": {"made": {"Al–O(Y)": 1, "O–Zr": 2, "Zr–O(Y)": 1}, "parted": {"Al–O": 1, "O–Zr": 2}}, "gap_at_Γ_eV": {"r²SCAN+rVV10": 4.14, "PBE0-D3(BJ)": 6.1}}, "atoms_about_M_at_the_top_Å": "Al(M) 0.00 0.00 0.00; O 0.66 -1.63 0.14; O -0.01 0.13 -1.82; O -1.77 0.13 0.60; O 0.25 0.01 1.90; O(X) 0.97 1.67 0.13; H(H) -0.15 2.01 -0.26; O(Y) -1.26 2.04 -0.71; Al -1.31 0.81 2.18; Al -2.87 0.95 -0.60; Zr 1.57 1.77 2.20; O -0.55 2.40 2.19; H -1.56 2.93 -0.25; O 2.88 0.96 -1.65; Zr -0.97 2.07 -2.90; O -2.78 1.09 -2.38; O 0.48 3.46 -1.73; Zr 2.44 2.89 -1.05; O 3.56 2.22 0.69; O -1.88 4.08 0.27; O -4.03 2.22 0.02; O -2.04 3.89 -2.39", "rates": {"25 °C": {"free_energy_of_reaction_eV": 1.23}, "400 °C": {"free_energy_of_reaction_eV": 1.9}, "900 °C": {"free_energy_of_reaction_eV": 2.76}}}, "doubts": ["Some of these results are doubtful; see the notes after them."], "notes_on_the_results": {"doubts": ["The path's own end is only 0.16 eV under its top, so the way on to the products' lowest form may pass higher."]}}, {"cell": 1, "atoms_M_and_X": [20, 63], "chosen_for": "being typical", "outcome": "The path has one saddle. The products' lowest form is 0.57 eV under the path's own end.", "over_the_free_gas_and_the_bare_film_eV": {"before the top": {"r²SCAN+rVV10": 0.85, "r²SCAN": 1.14, "rev-vdW-DF2": 1.09, "PBE0-D3(BJ)": 0.94}, "top": {"r²SCAN+rVV10": 1.55, "r²SCAN": 1.83, "rev-vdW-DF2": 1.78, "PBE0-D3(BJ)": 1.56}, "products": {"r²SCAN+rVV10": 0.6, "r²SCAN": 0.89, "rev-vdW-DF2": 0.83, "PBE0-D3(BJ)": 0.62}}, "barrier_eV": {"r²SCAN+rVV10": 0.7, "r²SCAN": 0.69, "rev-vdW-DF2": 0.69, "PBE0-D3(BJ)": 0.62}, "r²SCAN+rVV10": {"zero-point_energies_to_add_eV": {"before the top": 0.1, "top": 0.03, "products": 0.14}, "top's_imaginary_wavenumber_with_the_rest_of_the_film_held_per_cm": 405, "bare_film": {"M's_neighbours_Å": "O 1.72, O 1.74, O 1.77, O 1.85, O 2.08", "X's_neighbours_Å": "Al 1.94, Al 2.08, Zr 2.14, Zr 2.24", "angles_at_X_from_M_degrees": [91, 94, 109], "distances_Å": {"M–X": 2.08}, "Bader_charges": {"M": 2.49, "X": -1.51}, "gap_at_Γ_eV": {"r²SCAN+rVV10": 4.29, "PBE0-D3(BJ)": 6.2}}, "before the top": {"distances_Å": {"M–X": 2.83, "M–Y": 2.02, "Y–H": 1.03, "X–H": 2.69}, "Bader_charges": {"M": 2.49, "X": -1.43, "Y": -1.41, "H": 0.64}, "Y's_neighbours_Å": "H 1.03, H 1.06, Al 2.02, Zr 2.29", "other_bonds_changed": {"made": {"O–Zr": 2, "Zr–O(Y)": 1}, "parted": {"Al–O": 1}}, "gap_at_Γ_eV": {"r²SCAN+rVV10": 4.48, "PBE0-D3(BJ)": 6.41}}, "top": {"distances_Å": {"M–X": 2.71, "M–Y": 2.14, "Y–H": 1.15, "X–H": 1.31}, "Bader_charges": {"M": 2.48, "X": -1.42, "Y": -1.38, "H": 0.6}, "other_bonds_changed": {"made": {"O–Zr": 2, "Zr–O(Y)": 1}, "parted": {"Al–O": 1}}, "gap_at_Γ_eV": {"r²SCAN+rVV10": 4.52, "PBE0-D3(BJ)": 6.44}}, "products": {"distances_Å": {"M–X": 3.06, "M–Y": 1.91, "Y–H": 3.77, "X–H": 0.98}, "Bader_charges": {"M": 2.49, "X": -1.4, "Y": -1.47, "H": 0.6}, "Y's_neighbours_Å": "H 0.97, Al 1.91, Al 2.04, Zr 2.38", "other_bonds_changed": {"made": {"Al–O(Y)": 1, "O–Zr": 2, "Zr–O(Y)": 1}, "parted": {"O–Zr": 1}}, "gap_at_Γ_eV": {"r²SCAN+rVV10": 4.46, "PBE0-D3(BJ)": 6.38}}, "atoms_about_M_at_the_top_Å": "Al(M) 0.00 0.00 0.00; O -1.66 0.43 -0.18; O 0.07 -1.55 -0.84; O 0.97 0.88 -1.18; O 0.70 1.14 1.24; O(Y) 0.89 -1.23 1.50; H(H) -0.19 -1.60 1.42; O(X) -1.34 -2.10 1.06; H 1.28 -2.14 1.33; Zr 2.72 0.19 1.11; O 2.88 -1.04 -0.51; Zr -2.86 -1.24 -0.49; Al -0.24 -3.23 -0.17; Al 0.56 1.07 3.11; O -0.79 -0.05 3.41; Zr -2.06 -1.50 2.97; O -2.17 -3.01 -1.63; O 0.91 -3.80 1.25; O -3.69 -1.19 1.59; O 3.11 -0.84 2.80; O -0.50 -2.70 3.70; O -1.23 -4.69 0.03; Al 0.53 -3.97 3.08", "rates": {"25 °C": {"log10_prefactor_per_s": 14.1, "log10_rate_once_there_per_s": 2.3, "log10_rate_at_1_bar_per_s": -21.7, "its_range_over_the_methods": [-26.5, -21.7], "free_energy_of_reaction_eV": 1.2}, "400 °C": {"log10_prefactor_per_s": 13.7, "log10_rate_once_there_per_s": 8.5, "log10_rate_at_1_bar_per_s": -7.3, "its_range_over_the_methods": [-9.4, -7.3], "free_energy_of_reaction_eV": 1.85}, "900 °C": {"log10_prefactor_per_s": 13.7, "log10_rate_once_there_per_s": 10.7, "log10_rate_at_1_bar_per_s": -2.3, "its_range_over_the_methods": [-3.5, -2.3], "free_energy_of_reaction_eV": 2.69}}}}, {"cell": 2, "atoms_M_and_X": [3, 75], "chosen_for": "low products", "outcome": "Once put beside the bond, the molecule falls apart with no barrier. It was let go from a structure that the potential had relaxed with the molecule held together, which is no minimum, and which r²SCAN+rVV10 at 400 eV puts about 0.2 eV over the free gas. The products' lowest form is 0.28 eV under the path's own end. M and X stay bonded in the products.", "over_the_free_gas_and_the_bare_film_eV": {"products": {"r²SCAN+rVV10": -0.86, "r²SCAN": -0.6, "rev-vdW-DF2": -0.53, "PBE0-D3(BJ)": -0.94}}, "r²SCAN+rVV10": {"zero-point_energies_to_add_eV": {"products": 0.15}, "bare_film": {"M's_neighbours_Å": "O 1.74, O 1.75, O 1.79, O 1.79", "X's_neighbours_Å": "Al 1.75, Al 1.79, Zr 2.45", "angles_at_X_from_M_degrees": [112, 135], "distances_Å": {"M–X": 1.79}, "Bader_charges": {"M": 2.48, "X": -1.62}, "gap_at_Γ_eV": {"r²SCAN+rVV10": 4.17, "PBE0-D3(BJ)": 6.1}}, "products": {"distances_Å": {"M–X": 1.87, "M–Y": 1.96, "Y–H": 3.37, "X–H": 0.98}, "Bader_charges": {"M": 2.51, "X": -1.5, "Y": -1.38, "H": 0.64}, "Y's_neighbours_Å": "H 0.99, Al 1.96, Zr 2.29, Zr 2.29", "other_bonds_changed": {"made": {"Al–O": 2, "Zr–O(Y)": 2}, "parted": {"Al–O": 2, "O(X)–Zr": 1}}, "gap_at_Γ_eV": {"r²SCAN+rVV10": 4.23, "PBE0-D3(BJ)": 6.17}}, "atoms_about_M_in_the_products_Å": "Al(M) 0.00 0.00 0.00; O 1.08 1.05 -0.94; O -0.11 -1.45 -1.07; O -1.75 0.44 0.25; O(X) 1.46 -0.73 0.91; O(Y) 0.13 1.28 1.47; H 0.91 1.78 1.13; H(H) 1.96 -1.27 0.25; O -1.21 1.12 -2.33; Al 1.16 -1.59 2.42; Zr -1.82 2.39 1.00; Al 2.83 1.32 -0.75; O -0.67 3.32 -0.41; O -0.52 -2.13 2.61; O 2.73 2.03 0.99; O 0.80 -0.16 3.59; O 2.63 -2.34 -1.12; O 1.77 -3.20 1.65; O 4.07 0.06 -0.31; Zr 0.54 1.81 3.66; O -0.48 3.36 2.41; Al 2.07 -3.74 0.01", "rates": {"25 °C": {"free_energy_of_reaction_eV": -0.25}, "400 °C": {"free_energy_of_reaction_eV": 0.42}, "900 °C": {"free_energy_of_reaction_eV": 1.28}}}}, {"cell": 2, "atoms_M_and_X": [8, 75], "chosen_for": "a low top", "outcome": "Once put beside the bond, the molecule falls apart with no barrier. It was let go from a structure that the potential had relaxed with the molecule held together, which is no minimum, and which r²SCAN+rVV10 at 400 eV puts about 0.1 eV over the free gas. M and X stay bonded in the products.", "over_the_free_gas_and_the_bare_film_eV": {"products": {"r²SCAN+rVV10": -0.49, "r²SCAN": -0.23, "rev-vdW-DF2": -0.18, "PBE0-D3(BJ)": -0.54}}, "r²SCAN+rVV10": {"zero-point_energies_to_add_eV": {"products": 0.14}, "bare_film": {"M's_neighbours_Å": "O 1.73, O 1.75, O 1.78, O 1.79", "X's_neighbours_Å": "Al 1.75, Al 1.79, Zr 2.45", "angles_at_X_from_M_degrees": [108, 112], "distances_Å": {"M–X": 1.75}, "Bader_charges": {"M": 2.48, "X": -1.62}, "gap_at_Γ_eV": {"r²SCAN+rVV10": 4.17, "PBE0-D3(BJ)": 6.1}}, "products": {"distances_Å": {"M–X": 1.85, "M–Y": 1.91, "Y–H": 2.21, "X–H": 0.98}, "Bader_charges": {"M": 2.52, "X": -1.49, "Y": -1.52, "H": 0.63}, "Y's_neighbours_Å": "H 0.99, Al 1.91, Al 1.93", "other_bonds_changed": {"made": {"Al–O": 2, "Al(M)–O": 1, "Al–O(Y)": 1}, "parted": {"Al–O": 3, "O–Zr": 1, "O(X)–Zr": 1}}, "gap_at_Γ_eV": {"r²SCAN+rVV10": 4.07, "PBE0-D3(BJ)": 6.02}}, "atoms_about_M_in_the_products_Å": "Al(M) 0.00 0.00 0.00; O -1.55 -0.87 0.14; O(X) -0.55 1.43 -1.04; O 0.86 -1.40 -0.90; O(Y) 1.50 1.13 0.37; O 0.70 -1.10 1.44; O -0.73 0.98 1.69; H 2.27 0.51 0.33; H(H) 0.21 2.03 -1.19; Al -1.18 -1.85 1.64; Zr 0.78 0.33 2.97; Zr -0.55 2.96 1.52; Al -1.36 1.44 -2.76; O 3.33 -0.73 -0.18; O -1.15 -0.19 -3.36; Al 2.44 2.79 0.07; O 1.54 3.30 -1.35; O -2.91 1.92 -1.97; O 0.10 2.27 -3.30; O 2.67 1.37 2.90; O 1.61 3.60 1.41; O 3.88 1.87 -0.04; Al 1.81 2.64 -3.07", "rates": {"25 °C": {"free_energy_of_reaction_eV": 0.11}, "400 °C": {"free_energy_of_reaction_eV": 0.76}, "900 °C": {"free_energy_of_reaction_eV": 1.61}}}}, {"cell": 3, "atoms_M_and_X": [4, 42], "chosen_for": "being typical", "outcome": "The path has one saddle. The barrier counts from another minimum of the molecule's, which lies 0.69 eV under the path's start. That minimum was found close by in another search, which may not be among these runs. The molecule rests on another atom than M, and the barrier includes its move from there, where it may split more easily. With the rest of the film held, the reacting atoms have no unstable vibration at the top, so their softest stands in for it, and any rate is rougher. The products' lowest form is 0.24 eV under the path's own end. M and X stay bonded in the products.", "over_the_free_gas_and_the_bare_film_eV": {"before the top": {"r²SCAN+rVV10": -0.01, "r²SCAN": 0.29, "rev-vdW-DF2": 0.22, "PBE0-D3(BJ)": 0.05}, "top": {"r²SCAN+rVV10": 1.09, "r²SCAN": 1.39, "rev-vdW-DF2": 1.22, "PBE0-D3(BJ)": 1.19}, "products": {"r²SCAN+rVV10": 0.64, "r²SCAN": 0.93, "rev-vdW-DF2": 0.82, "PBE0-D3(BJ)": 0.69}}, "barrier_eV": {"r²SCAN+rVV10": 1.1, "r²SCAN": 1.1, "rev-vdW-DF2": 1.0, "PBE0-D3(BJ)": 1.15}, "r²SCAN+rVV10": {"zero-point_energies_to_add_eV": {"before the top": 0.16, "top": 0.07, "products": 0.17}, "bare_film": {"M's_neighbours_Å": "O 1.81, O 1.81, O 1.88, O 1.91, O 1.94", "X's_neighbours_Å": "Al 1.81, Zr 2.06, Zr 2.07", "angles_at_X_from_M_degrees": [112, 133], "distances_Å": {"M–X": 1.81}, "Bader_charges": {"M": 2.51, "X": -1.4}, "gap_at_Γ_eV": {"r²SCAN+rVV10": 3.92, "PBE0-D3(BJ)": 5.81}}, "before the top": {"distances_Å": {"M–X": 1.84, "M–Y": 2.84, "Y–H": 0.99, "X–H": 1.85}, "Bader_charges": {"M": 2.5, "X": -1.42, "Y": -1.44, "H": 0.69}, "Y's_neighbours_Å": "H 0.99, H 0.99, Al 1.95, Al 2.02", "other_bonds_changed": {"made": {"Al–O(Y)": 2, "Al–O": 1}}, "gap_at_Γ_eV": {"r²SCAN+rVV10": 3.88, "PBE0-D3(BJ)": 5.77}}, "top": {"distances_Å": {"M–X": 1.9, "M–Y": 2.15, "Y–H": 1.42, "X–H": 1.07}, "Bader_charges": {"M": 2.52, "X": -1.42, "Y": -1.44, "H": 0.63}, "other_bonds_changed": {"made": {"Al–O(Y)": 1, "Al–O": 1}}, "gap_at_Γ_eV": {"r²SCAN+rVV10": 3.92, "PBE0-D3(BJ)": 5.83}}, "products": {"distances_Å": {"M–X": 1.86, "M–Y": 1.96, "Y–H": 2.18, "X–H": 0.99}, "Bader_charges": {"M": 2.51, "X": -1.42, "Y": -1.53, "H": 0.65}, "Y's_neighbours_Å": "H 0.99, Al 1.95, Al 1.96, Al 2.06", "other_bonds_changed": {"made": {"Al–O(Y)": 2, "Al–O": 1}, "parted": {"Al(M)–O": 1}}, "gap_at_Γ_eV": {"r²SCAN+rVV10": 3.87, "PBE0-D3(BJ)": 5.79}}, "atoms_about_M_at_the_top_Å": "Al(M) 0.00 0.00 0.00; O 0.52 1.75 0.16; O -0.12 -1.45 -1.21; O(X) -1.90 0.00 -0.06; O 1.54 -1.02 0.51; H(H) -1.66 0.46 -0.99; O -0.24 -0.14 1.99; O(Y) -0.62 0.92 -1.85; H -0.98 0.16 -2.37; Al 1.88 -0.23 2.08; O -1.93 2.28 1.39; Zr -2.64 -2.08 0.12; O 2.31 1.20 -2.31; O -2.39 -1.89 2.09; O -2.08 2.88 -1.11; Zr -3.55 1.38 0.29; Al -0.90 2.65 -2.61; O 0.31 3.64 -1.49; O -1.77 -0.68 -3.51; O 0.69 -0.62 -3.94; O -4.23 -0.75 -0.49; Al -0.80 0.64 -4.37; O 0.24 2.16 -3.98; O -2.12 1.86 -3.75; O -4.24 1.32 -1.79", "rates": {"25 °C": {"log10_prefactor_per_s": 14.4, "log10_rate_once_there_per_s": -4.2, "log10_rate_at_1_bar_per_s": -14.6, "its_range_over_the_methods": [-19.6, -14.6], "free_energy_of_reaction_eV": 1.27}, "400 °C": {"log10_prefactor_per_s": 13.7, "log10_rate_once_there_per_s": 5.5, "log10_rate_at_1_bar_per_s": -4.2, "its_range_over_the_methods": [-6.4, -4.2], "free_energy_of_reaction_eV": 1.95}, "900 °C": {"log10_prefactor_per_s": 13.5, "log10_rate_once_there_per_s": 8.8, "log10_rate_at_1_bar_per_s": -0.5, "its_range_over_the_methods": [-1.8, -0.5], "free_energy_of_reaction_eV": 2.83}}}, "doubts": ["Some of these results are doubtful; see the notes after them."], "notes_on_the_results": {"doubts": ["The path's own end is only 0.19 eV under its top, so the way on to the products' lowest form may pass higher."]}}, {"cell": 3, "atoms_M_and_X": [5, 22], "chosen_for": "a low top", "outcome": "The path has one saddle. M and X stay bonded in the products.", "over_the_free_gas_and_the_bare_film_eV": {"before the top": {"r²SCAN+rVV10": -0.01, "r²SCAN": 0.29, "rev-vdW-DF2": 0.22, "PBE0-D3(BJ)": 0.05}, "top": {"r²SCAN+rVV10": 0.17, "r²SCAN": 0.46, "rev-vdW-DF2": 0.39, "PBE0-D3(BJ)": 0.22}, "products": {"r²SCAN+rVV10": -0.19, "r²SCAN": 0.09, "rev-vdW-DF2": 0.08, "PBE0-D3(BJ)": -0.18}}, "barrier_eV": {"r²SCAN+rVV10": 0.18, "r²SCAN": 0.17, "rev-vdW-DF2": 0.17, "PBE0-D3(BJ)": 0.17}, "r²SCAN+rVV10": {"zero-point_energies_to_add_eV": {"before the top": 0.16, "top": 0.03, "products": 0.16}, "top's_imaginary_wavenumber_with_the_rest_of_the_film_held_per_cm": 529, "bare_film": {"M's_neighbours_Å": "O 1.80, O 1.81, O 1.86, O 1.88, O 1.96", "X's_neighbours_Å": "Al 1.81, Zr 2.01, Zr 2.25", "angles_at_X_from_M_degrees": [101, 125], "distances_Å": {"M–X": 1.81}, "Bader_charges": {"M": 2.51, "X": -1.4}, "gap_at_Γ_eV": {"r²SCAN+rVV10": 3.92, "PBE0-D3(BJ)": 5.81}}, "before the top": {"distances_Å": {"M–X": 1.83, "M–Y": 2.02, "Y–H": 0.99, "X–H": 2.23}, "Bader_charges": {"M": 2.52, "X": -1.4, "Y": -1.44, "H": 0.69}, "Y's_neighbours_Å": "H 0.99, H 0.99, Al 1.95, Al 2.02", "other_bonds_changed": {"made": {"Al–O(Y)": 1, "Al–O": 1}}, "gap_at_Γ_eV": {"r²SCAN+rVV10": 3.88, "PBE0-D3(BJ)": 5.77}}, "top": {"distances_Å": {"M–X": 1.92, "M–Y": 2.07, "Y–H": 1.14, "X–H": 1.3}, "Bader_charges": {"M": 2.52, "X": -1.41, "Y": -1.42, "H": 0.65}, "other_bonds_changed": {"made": {"Al–O(Y)": 1, "Al–O": 1}}, "gap_at_Γ_eV": {"r²SCAN+rVV10": 4.03, "PBE0-D3(BJ)": 5.96}}, "products": {"distances_Å": {"M–X": 1.94, "M–Y": 1.93, "Y–H": 1.9, "X–H": 0.98}, "Bader_charges": {"M": 2.52, "X": -1.41, "Y": -1.47, "H": 0.66}, "Y's_neighbours_Å": "H 0.96, Al 1.84, Al 1.93", "other_bonds_changed": {"made": {"Al–O(Y)": 1, "Al–O": 1}}, "gap_at_Γ_eV": {"r²SCAN+rVV10": 3.92, "PBE0-D3(BJ)": 5.86}}, "atoms_about_M_at_the_top_Å": "Al(M) 0.00 0.00 0.00; O 0.10 -0.29 -1.76; O -1.35 1.26 0.45; O 1.02 1.61 0.19; O(X) -1.05 -1.33 0.89; O 1.48 -1.31 0.34; H(H) -0.60 -0.56 1.83; O(Y) 0.14 0.28 2.04; H 1.00 -0.09 2.29; Al -0.13 2.12 1.57; Zr 0.53 -3.05 1.11; O -0.50 -3.17 -0.72; Zr -2.41 -2.54 -0.13; O 3.00 0.48 1.89; O 0.86 -1.99 3.06; O -3.77 -0.81 0.36; O -1.27 2.18 3.12; O 1.11 2.95 2.78; O -1.24 -3.58 2.23; O -1.10 -0.86 4.29; O 1.28 0.91 4.27; Al 0.70 -0.80 4.54", "rates": {"25 °C": {"log10_prefactor_per_s": 14.9, "log10_rate_once_there_per_s": 11.9, "log10_rate_at_1_bar_per_s": 1.5, "its_range_over_the_methods": [-3.3, 1.5], "free_energy_of_reaction_eV": 0.43}, "400 °C": {"log10_prefactor_per_s": 14.0, "log10_rate_once_there_per_s": 12.7, "log10_rate_at_1_bar_per_s": 3.1, "its_range_over_the_methods": [0.9, 3.1], "free_energy_of_reaction_eV": 1.09}, "900 °C": {"log10_prefactor_per_s": 13.7, "log10_rate_once_there_per_s": 13.0, "log10_rate_at_1_bar_per_s": 3.8, "its_range_over_the_methods": [2.5, 3.8], "free_energy_of_reaction_eV": 1.94}}}}], "run_times": ["r²SCAN+rVV10 relaxation of the film alone, in VASP, 3 runs (110 atoms): 172 to 228 s each on 16 vCPUs (AMD EPYC, Intel Xeon).", "a search for the reaction's paths with the learned potential PET-MAD and D3(BJ), 3 runs (113 atoms): 3,472 to 6,111 s each on 8 vCPUs (Intel Xeon).", "r²SCAN+rVV10 search for the saddle and its two sides, in VASP, with the learned potential PET-MAD choosing the steps, 6 runs (113 atoms): 664 to 1,715 s each on 16 vCPUs (AMD EPYC, Intel Xeon).", "r²SCAN+rVV10 relaxation of the products, in VASP, with the learned potential PET-MAD choosing the steps, 6 runs (113 atoms): 207 to 398 s each on 16 vCPUs (AMD EPYC, Intel Xeon).", "single points in r²SCAN+rVV10, then rev-vdW-DF2, then r²SCAN, then PBE0-D3(BJ), in VASP, 17 runs (3 to 113 atoms): 158 to 4,645 s each on 16 vCPUs (AMD EPYC, Intel Xeon).", "r²SCAN+rVV10 vibrations of the reacting atoms, by finite differences, in VASP, 20 runs (110 to 113 atoms): 552 to 2,493 s each on 16 vCPUs (AMD EPYC, Intel Xeon).", "r²SCAN+rVV10 single points with no spin, opposed spins and as a triplet, in VASP, 10 runs (113 atoms): 528 to 1,037 s each on 16 vCPUs (AMD EPYC, Intel Xeon).", "r²SCAN+rVV10 relaxation of the film once the gas is taken out, in VASP, with the learned potential PET-MAD choosing the steps, 6 runs (110 atoms): 420 to 882 s each on 16 vCPUs (AMD EPYC, Intel Xeon).", "r²SCAN+rVV10 relaxation and vibrations of the free gas, in VASP (3 atoms): 507 s on 16 vCPUs (Intel Xeon)."]}